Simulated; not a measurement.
{"series": "Knocking atoms off Si₀.₅Ge₀.₅(100)-(2×1), with one H on each dimer atom, then modified (H replaced by Cl: 2 in the cell, or 1.6 per nm²), along the normal", "what_changes": "the kicked atoms", "about": "These values are gathered from the members' own records, and the series may have further members that aren't given here. A pair of members is compared in the methods that have both. The methods disagree on it if two put it in opposite orders, each by more than any stated margin, and it's otherwise too close to tell if one is within that margin. Signs are counted likewise. A percentage is null where the mean size is within the margin. Agreement between methods doesn't show that they're right.", "quantities": [{"quantity": "the least kick that takes it off, in eV", "methods_and_checks": ["Molecular dynamics in r²SCAN in VASP, on few k-points, with each threshold found to within 3%. Where surfaces are compared, each has one site, chosen for its few bonds to the host, and beside a foreign atom if any is. It needn't be the easiest site. A group's atoms all get the same velocity, and the threshold for a recoil of just one of them could be quite different. A sample was searched again in other functionals. Three thresholds in r²SCAN were checked against electron-beam damage. A threshold's largest part is the energy to free an atom, which was checked by 24 elements' cohesive energies, without zero-point or spin–orbit terms. In r²SCAN those are a mean of 0.36 eV (6%) off, and the differences between elements 0.51 eV (25%), of which 94% have the right sign. The three thresholds meet the marks that were set beforehand, and those differences miss theirs, of 20%. Neither check has a surface of this sort, so it's unchecked."], "members": [{"member": "Cl from atom 78, with 1 bond to Si", "r²SCAN": 4.89}, {"member": "SiCl from atom 68, with 3 bonds to Ge", "r²SCAN": 7.84}]}, {"quantity": "the frozen removal energy, in eV", "methods_and_checks": ["In VASP, on few k-points. The energy to take the kicked atoms far away with every atom frozen, theirs and the slab's, as single points on the r²SCAN structure. The slab and the free atoms are each neutral, and each the lowest that a few starting spins led to. The other methods start from r²SCAN's electronic states, and only rVV10 has long-range dispersion. Nothing relaxes, so it's more than a desorption energy. It can't be measured."], "members": [{"member": "Cl from atom 78, with 1 bond to Si", "r²SCAN": 4.16, "r²SCAN+rVV10": 4.25, "PBEsol": 4.43, "RPBE": 3.93, "HSE06": 4.18}, {"member": "SiCl from atom 68, with 3 bonds to Ge", "r²SCAN": 5.85, "r²SCAN+rVV10": 6.07, "PBEsol": 5.81, "RPBE": 4.95, "HSE06": 5.92}], "agreement": {"margin": 0.1, "all methods": {"on_each_member's_sign": {"agree": 2, "disagree": 0}, "on_each_pair's_order": {"agree": 1, "disagree": 0}}, "r²SCAN+rVV10 against r²SCAN": {"on_each_member's_sign": {"agree": 2, "disagree": 0}, "on_each_pair's_order": {"agree": 1, "disagree": 0}, "mean_difference": 0.155, "mean_absolute_difference_as_percent_of_the_mean_size": 3.1, "mean_absolute_difference_in_changes_between_members_as_percent_of_their_mean_size": 7.7}, "PBEsol against r²SCAN": {"on_each_member's_sign": {"agree": 2, "disagree": 0}, "on_each_pair's_order": {"agree": 1, "disagree": 0}, "mean_difference": 0.115, "mean_absolute_difference_as_percent_of_the_mean_size": 3.1, "mean_absolute_difference_in_changes_between_members_as_percent_of_their_mean_size": 18.3}, "RPBE against r²SCAN": {"on_each_member's_sign": {"agree": 2, "disagree": 0}, "on_each_pair's_order": {"agree": 1, "disagree": 0}, "mean_difference": -0.565, "mean_absolute_difference_as_percent_of_the_mean_size": 11.3, "mean_absolute_difference_in_changes_between_members_as_percent_of_their_mean_size": 39.6}, "HSE06 against r²SCAN": {"on_each_member's_sign": {"agree": 2, "disagree": 0}, "on_each_pair's_order": {"agree": 1, "disagree": 0}, "mean_difference": 0.045, "mean_absolute_difference_as_percent_of_the_mean_size": 0.9, "mean_absolute_difference_in_changes_between_members_as_percent_of_their_mean_size": 3.0}}}]}